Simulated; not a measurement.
{"formula": "RbK3S2", "space_group": "P-4m2", "property": "band gap", "method": {"name": "HSE06, without phonons or spin–orbit coupling, but for the values that name the coupling", "program": "dft", "known_error": "In our tests on 150 semiconductors to which it gave 1 to 4 eV, HSE06 missed the measured gap by 0.3 eV on average, and was up to about 1 eV too narrow in ionic ones."}, "values": {"band_gap_eV": 3.16, "gap_type": "indirect", "valence_top_at": "M", "conduction_bottom_at": "Γ", "least_direct_gap_eV": 3.24, "least_direct_gap_at": "Γ", "band_gap_with_spin_orbit_eV": 3.16}, "structure": {"cell": {"a": 5.27, "c": 7.453}, "sites": [["Rb", "1a", 0, 0, 0], ["K", "1b", 0.5, 0.5, 0], ["K", "1c", 0.5, 0.5, 0.5], ["K", "1d", 0, 0, 0.5], ["S", "2g", 0, 0.5, 0.2573]], "relaxed_in": "r²SCAN+rVV10", "starting_structure": "a calculated one from the Open Quantum Materials Database"}, "ground_state": {"method": "r²SCAN+rVV10", "program": "dft", "energy_above_hull_meV_per_atom": 17, "band_gap_eV": 2.48, "magnetic_order": "none"}, "notes_on_the_results": {"notes": ["Spin–orbit coupling doesn't change the gap in r²SCAN on this structure, and so is taken not to change HSE06's."]}, "run_times": {"this_property": ["HSE06 single point with band energies (6 atoms, 75 k-points, bands at 5 k-points): 16 s on 16 vCPUs (Intel Xeon).", "r²SCAN single point, 2 runs (6 atoms): 7 s (245 k-points) and 9 s (75 k-points) on 4 vCPUs (Intel Xeon).", "r²SCAN single point with band energies, 2 runs (6 atoms, 75 k-points): 6 s (bands at 6 k-points) and 8 s (bands at 40 k-points) on 4 vCPUs (Intel Xeon).", "r²SCAN+SOC single point with band energies (6 atoms, 75 k-points, with a search for the band edges over many further k-points): 24 s on 16 vCPUs (Intel Xeon).", "Together these used 13 vCPU-minutes.", "Of these, the runs added for a study of the band edges with spin–orbit coupling (methods run: r²SCAN, r²SCAN+SOC) used 8.4 vCPU-minutes.", "A calculation may also rest on runs that weren't added for it."]}}